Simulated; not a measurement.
{"material": "Pmmn Cu₃Sn(100) on Im-3m Ra(110)", "family": "joints between two conductors", "design": {"substrate": "Ra", "film": "Cu3Sn", "fit": 1}, "method": "One abrupt interface between two stoichiometric slabs in vacuum, at 0 K, with the film strained to the substrate. Indices are on the axes of each space group's standard setting. Each crystal was relaxed beforehand in r²SCAN+rVV10 in VASP. The learned potential PET-MAD ranked its faces and endings, and with D3 chose the arrangement, and but for magnetic metals and some other magnets set the film's thinning and inner displacements and each slab's far face, which DFT holds as they are. r²SCAN+rVV10 in our DFT code (PAW, 480 eV, dipole correction) relaxed up to 6 Å on each side of the interface, and the same atoms of each slab alone, for up to three pairs of endings. The values are those of the pair with the highest work of separation less the cost of its two cuts, which is the potential's less what the bare slabs gain in DFT.", "check_against_measurements": {"summary": "The works were compared with published values for 30 pairs. The 6 pairs of solid elements, whose values rest on estimated surface energies, were 0.27 J/m² off (root mean square), but the 24 of a metal on a carbide, nitride or boride, mostly measured as liquid drops and then raised by 28% (the median by which the solid metals' calculated surface energies exceed their liquids' measured surface tensions), were 1.3 J/m² too high on average, and their differences hardly beat predicting none (1.15 against 1.26 J/m²). The work functions of 41 faces, nearly all of elements, were 0.31 eV off, and 0.11 eV too low on average. Works between other compounds, and the distance, are unchecked. About a fifth of the library was added after this comparison: most of its magnets, ordered alloys and semimetals, every crystal of over 24 atoms, and those with Pr, Nd or a noble gas.", "properties": {"work of separation": {"bar": "missed, with an error in a change of 1.18 J/m², against a bar of 0.45 and 1.44 for predicting no change", "least_change_taken_as_resolved": "1.45 J/m²"}, "contact potential": {"bar": "missed, with an error in a change of 0.41 eV, against a bar of 0.30 and 0.82 for predicting no change", "least_change_taken_as_resolved": "0.45 eV"}}}, "warnings": ["Nothing tests how far the two crystals would react in time, or whether this interface could be grown. Other faces, endings or oxygen contents can give very different values."], "substrate": {"formula": "Ra", "space_group": "Im-3m", "lattice_lengths_A": [5.197, 5.197, 5.197], "face": "(110)", "cells_in_the_ending": 1, "outer_planes_before_relaxing": "Ra, Ra at 3.7 Å", "bare_work_function_eV": 2.36}, "film": {"formula": "Cu3Sn", "space_group": "Pmmn", "lattice_lengths_A": [4.282, 5.459, 4.757], "face": "(100)", "cells_in_the_ending": 1, "outer_planes_before_relaxing": "Cu₃Sn, Cu₃Sn at 2.1 Å", "on_the_relaxed_bare_face": "each element's outermost atom lies at a depth of 0.0 Å for Sn and 0.3 Å for Cu", "note": "The lattice lengths are the unstrained crystal's, and the bare levels the strained film's.", "bare_work_function_eV": 4.69}, "fit": "3 cells of Cu₃Sn(100) on 4 of Ra(110), with [010] along [001], in 76.4 Å² and 88 atoms; the film is strained by +3.0% and −4.8% in the plane and +1.0% along its normal", "values": {"work_of_separation_J_per_m2": 1.39, "shortest_distance_across_A": 3.18, "contact_potential_eV": 2.32}, "standard_errors": {}, "definitions": {"work_of_separation_J_per_m2": "The energy to part the interface into two relaxed slabs, with the film still strained.", "shortest_distance_across_A": "The shortest distance between an atom of the substrate and one of the film.", "contact_potential_eV": "The film's work function less the substrate's, on the bare faces that join."}, "search": ["the learned potential PET-MAD, with D3's dispersion, relaxed 32 placings, and has a work of separation of 1.51 J/m² for this one", "Cu₃Sn ends, before relaxing and in one cell of its face, in Cu₃Sn, Cu₃Sn at 2.1 Å"], "other_endings": [], "bonding": "shortest distance across 3.18 Å (Cu–Ra, the film's atom first); contacts within 1.17 times their covalent radii and 0.7 Å of both atoms' shortest: Cu–Ra 11.8 per nm² at 3.18–3.90 Å, Sn–Ra 9.2 per nm² at 3.35–3.87 Å", "structure": {"cell_A": [[3.0, 4.243, 0.0], [-12.002, 8.487, 0.0], [0.0, 0.0, 38.4]], "symbols": "Ra Ra Ra Ra Ra Ra Ra Ra Ra Ra Ra Ra Ra Ra Ra Ra Cu Cu Cu Sn Cu Cu Cu Sn Cu Cu Cu Sn Cu Cu Cu Sn Cu Cu Cu Sn Cu Cu Cu Sn Cu Cu Cu Sn Cu Cu Cu Sn Cu Cu Cu Sn Cu Cu Cu Sn Cu Cu Cu Sn Cu Cu Cu Sn Cu Cu Cu Sn Cu Cu Cu Sn Cu Cu Cu Sn Cu Cu Cu Sn Cu Cu Cu Sn Cu Cu Cu Sn", "substrate_atoms": 16, "positions_from_the_learned_potential_A": [[-4.44, 6.36, 6.58], [-6.0, 4.24, 10.49], [-4.55, 6.39, 14.08], [-3.03, 8.5, 17.64], [-8.94, 6.36, 6.58], [-7.5, 8.49, 10.49], [-6.07, 10.62, 14.29], [-7.43, 8.47, 18.12], [-10.44, 10.6, 6.58], [0.0, 0.0, 10.49], [1.44, 2.09, 14.2], [-9.08, 12.58, 17.93], [-2.94, 2.12, 6.58], [-1.5, 4.24, 10.49], [-0.05, 6.37, 14.22], [-1.57, 4.3, 17.98], [-4.59, 3.49, 31.51], [-2.03, 3.29, 31.46], [-0.56, 5.37, 31.46], [-3.29, 5.75, 31.82], [-0.62, 3.86, 29.39], [-3.23, 4.15, 29.4], [-1.77, 6.23, 29.41], [-1.97, 1.63, 29.4], [-4.53, 3.44, 27.27], [-2.0, 3.26, 27.26], [-0.51, 5.36, 27.26], [-3.27, 5.73, 27.23], [-0.7, 3.93, 25.12], [-3.22, 4.1, 25.13], [-1.71, 6.24, 25.13], [-1.95, 1.62, 25.14], [-4.49, 3.42, 23.06], [-1.96, 3.19, 22.97], [-0.45, 5.36, 22.96], [-3.28, 5.75, 23.0], [-0.57, 3.83, 20.95], [-3.19, 4.12, 20.89], [-1.74, 6.2, 20.84], [-2.1, 1.7, 20.44], [-8.59, 6.32, 31.51], [-6.03, 6.12, 31.46], [-4.56, 8.2, 31.46], [-7.29, 8.58, 31.82], [-4.62, 6.69, 29.39], [-7.23, 6.98, 29.4], [-5.77, 9.05, 29.41], [-5.97, 4.46, 29.4], [-8.53, 6.27, 27.27], [-6.0, 6.08, 27.26], [-4.51, 8.19, 27.26], [-7.27, 8.56, 27.23], [-4.73, 6.76, 25.13], [-7.28, 6.97, 25.06], [-5.78, 9.1, 25.06], [-5.96, 4.46, 25.17], [-8.6, 6.31, 22.88], [-6.0, 6.08, 23.04], [-4.52, 8.2, 23.03], [-7.3, 8.58, 22.78], [-4.47, 6.57, 20.45], [-7.02, 6.76, 20.84], [-5.51, 8.91, 20.79], [-5.85, 4.37, 20.97], [-0.59, 0.66, 31.51], [-10.03, 8.95, 31.46], [-8.56, 11.03, 31.46], [0.71, 2.92, 31.82], [-8.62, 9.52, 29.39], [0.77, 1.32, 29.4], [2.23, 3.4, 29.41], [-9.97, 7.29, 29.4], [-0.53, 0.61, 27.27], [-10.0, 8.91, 27.26], [-8.51, 11.02, 27.26], [0.73, 2.9, 27.23], [-8.66, 9.54, 25.03], [0.8, 1.24, 25.13], [2.33, 3.4, 25.13], [-9.96, 7.28, 25.09], [-0.6, 0.7, 22.99], [-10.03, 8.87, 22.86], [-8.48, 11.04, 22.88], [0.77, 2.88, 23.08], [-9.02, 9.78, 20.7], [0.57, 1.49, 20.78], [2.12, 3.57, 20.93], [-9.89, 7.2, 20.58]], "relaxed_positions_A": [[-4.44, 6.36, 6.58], [-6.0, 4.24, 10.49], [-4.51, 6.4, 13.98], [-3.03, 8.57, 17.58], [-8.94, 6.36, 6.58], [-7.5, 8.49, 10.49], [-6.02, 10.65, 14.2], [-7.45, 8.58, 18.15], [-10.44, 10.6, 6.58], [0.0, 0.0, 10.49], [1.48, 2.17, 14.09], [-8.96, 12.81, 17.91], [-2.94, 2.12, 6.58], [-1.5, 4.24, 10.49], [-0.02, 6.42, 14.16], [-1.52, 4.37, 17.97], [-4.6, 3.47, 31.54], [-2.03, 3.28, 31.5], [-0.56, 5.36, 31.5], [-3.3, 5.73, 31.85], [-0.63, 3.85, 29.43], [-3.24, 4.14, 29.44], [-1.78, 6.21, 29.44], [-1.98, 1.62, 29.43], [-4.54, 3.43, 27.3], [-2.0, 3.24, 27.29], [-0.52, 5.34, 27.29], [-3.27, 5.72, 27.26], [-0.71, 3.9, 25.14], [-3.22, 4.07, 25.14], [-1.71, 6.21, 25.14], [-1.95, 1.59, 25.16], [-4.52, 3.42, 23.06], [-1.99, 3.19, 22.97], [-0.46, 5.34, 22.97], [-3.29, 5.73, 23.02], [-0.56, 3.79, 20.94], [-3.2, 4.13, 20.88], [-1.76, 6.18, 20.86], [-2.09, 1.68, 20.55], [-8.6, 6.3, 31.54], [-6.03, 6.11, 31.5], [-4.56, 8.19, 31.5], [-7.3, 8.56, 31.85], [-4.63, 6.67, 29.43], [-7.24, 6.97, 29.44], [-5.78, 9.04, 29.44], [-5.98, 4.45, 29.43], [-8.54, 6.26, 27.3], [-6.01, 6.07, 27.29], [-4.52, 8.17, 27.29], [-7.27, 8.54, 27.26], [-4.72, 6.74, 25.16], [-7.26, 6.95, 25.09], [-5.76, 9.07, 25.09], [-5.96, 4.43, 25.18], [-8.6, 6.3, 22.92], [-6.0, 6.06, 23.05], [-4.51, 8.18, 23.04], [-7.31, 8.58, 22.82], [-4.48, 6.58, 20.59], [-7.05, 6.78, 20.86], [-5.54, 8.93, 20.85], [-5.87, 4.38, 20.92], [-0.6, 0.64, 31.54], [-10.03, 8.94, 31.5], [-8.56, 11.02, 31.5], [0.7, 2.9, 31.85], [-8.63, 9.5, 29.43], [0.76, 1.31, 29.44], [2.22, 3.38, 29.44], [-9.98, 7.28, 29.43], [-0.54, 0.6, 27.3], [-10.01, 8.9, 27.29], [-8.52, 11.0, 27.29], [0.73, 2.89, 27.26], [-8.65, 9.51, 25.07], [0.8, 1.21, 25.16], [2.33, 3.37, 25.15], [-9.95, 7.25, 25.13], [-0.63, 0.66, 22.98], [-10.04, 8.85, 22.93], [-8.5, 11.04, 22.93], [0.75, 2.86, 23.11], [-8.98, 9.73, 20.8], [0.59, 1.4, 20.87], [2.08, 3.5, 20.9], [-9.93, 7.22, 20.64]], "largest_force_eV_per_A": 0.028}, "run_times": ["structure search with the learned potential PET-MAD and D3 (88 atoms): 118 s on 16 vCPUs (AMD EPYC).", "r²SCAN+rVV10 relaxation of a slab in our DFT code, 2 runs (16 to 88 atoms): 64 to 2,157 s each on 16 vCPUs (AMD EPYC).", "r²SCAN+rVV10 single point of a slab in our DFT code, 2 runs (16 to 88 atoms): 39 to 869 s each on 16 vCPUs (AMD EPYC).", "r²SCAN+rVV10 relaxation of a slab in our DFT code (72 atoms): 107 s on 16 vCPUs (AMD EPYC).", "r²SCAN+rVV10 single point of a slab in our DFT code (72 atoms): 144 s on 16 vCPUs (Intel Xeon)."]}